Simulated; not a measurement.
{"formula": "SrMgGa3", "space_group": "Cmcm", "property": "plasma frequency and Fermi velocity", "method": {"name": "r²SCAN", "program": "The DFT code and BoltzTraP2 26.3.1", "known_error": "In our tests on 28 metals, its plasma frequencies missed the measured ones by 13% in the median and were mostly too high, most of all in the magnets Fe and FeSn, at 1.7 and 2.6 times the measured."}, "notes": ["BoltzTraP2 interpolated the bands from 2781 irreducible k-points. The sums over the Fermi surface are at 300 K, without spin–orbit coupling. The plasma frequency is Drude's, unscreened. All electrons are taken to have one mean free path λ, which isn't calculated. Correlations that make electrons heavier are left out."], "values": {"plasma_frequency_eV": 4.13, "rms_fermi_velocity_1e5_m_per_s": 6.76, "resistivity_times_mean_free_path_1e-16_ohm_m2": 20.3, "lowest_plasma_frequency_eV": 2.97, "highest_plasma_frequency_eV": 5.01, "resistivity_times_mean_free_path_along_best_axis_1e-16_ohm_m2": 13.8, "resistivity_times_mean_free_path_along_worst_axis_1e-16_ohm_m2": 36.7}, "structure": {"cell": {"a": 4.496, "b": 24.446, "c": 4.256}, "sites": [["Sr", "4c", 0, 0.0781, 0.25], ["Mg", "4c", 0, 0.7947, 0.25], ["Ga", "4c", 0, 0.3708, 0.25], ["Ga", "4c", 0, 0.4744, 0.25], ["Ga", "4c", 0, 0.6833, 0.25]], "relaxed_in": "r²SCAN", "starting_structure": "a calculated one from the Alexandria database"}, "ground_state": {"method": "r²SCAN", "program": "dft", "energy_above_hull_meV_per_atom": 56, "magnetic_order": "none"}, "notes_on_the_results": {"notes": ["The plasma frequency is 5.01 eV along c, 4.15 along a and 2.97 along b, with a root mean square of 4.13. On their own k-mesh, these sums have 0.33 states per eV and atom at the Fermi level.", "The resistivity times λ is 13.8 × 10⁻¹⁶ Ω m² along c, 20.7 along a and 36.7 along b, with a harmonic mean of 20.3.", "The remaining notes are on the crystal's structure and ground state.", "The crystal lies 56 meV per atom above another structure of this formula, one built by analogy with a form of SrMgIn₃, in space group I-4m2."]}, "run_times": {"this_property": ["r²SCAN single point with band energies, 10 runs (10 atoms, 243 k-points): from 10 s (bands at 162 k-points) to 56 s (bands at 1,076 k-points) on 16 vCPUs (Intel Xeon), summing to 4.0 min.", "BoltzTraP2, band interpolation and Boltzmann transport, 5 runs (10 atoms, 7 bands): from 5 s (162 irreducible k-points) to 57 s (2,781 irreducible k-points) on 4 vCPUs (AMD EPYC), summing to 85 s.", "Together these used 69 vCPU-minutes."]}}